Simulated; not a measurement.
{"formula": "BaCo(SeO3)2", "space_group": "Pnma", "property": "effective masses", "method": {"name": "r²SCAN+U without spin–orbit coupling or phonons, as the bare bands' conductivity masses, averaged over each edge's carriers at 300 K", "program": "The DFT code and BoltzTraP2 26.3.1"}, "notes": ["A carrier's mass is the harmonic mean over directions.", "The distance to the next band is the least at one k-point, among the states within 0.1 eV of the edge.", "The moments are held in their order, which a real crystal may have lost at 300 K. Another order, even of nearly the same energy, can halve or double a heavy mass.", "These masses can depend strongly on the U, and with the same U two codes differed by a quarter in one of our tests. Real carriers in such a crystal may hop as small polarons, which are left out.", "Coordinates of k are in the reciprocal axes of the conventional cell.", "The remaining notes are on the crystal's structure and ground state.", "In our tests on oxides, the gap in r²SCAN with a U missed measured ones by 0.5 eV on average, and was about as often too wide as too narrow.", "r²SCAN+U can choose the wrong magnetic order, or give one to a crystal that really has none."], "caution": "Some of these results are doubtful; see the notes after them.", "values": {"electron_mass_mₑ": 3.2, "electron_masses_by_direction_mₑ": {"along a": 2.4, "along b": 3.8, "along c": 4.0}, "electron_density_of_states_mass_mₑ": 2.5, "effective_density_of_conduction_states_at_300_K_per_cm3": 1e+20, "conduction_bottom_at": "zone-boundary point k = (0, 0.5, 0.5)", "distance_to_the_next_conduction_band_of_its_spin_eV": 0.0, "hole_mass_mₑ": 16, "hole_masses_by_direction_mₑ": {"along b": 10, "along c": 20, "along a": 24}, "hole_density_of_states_mass_mₑ": 15, "effective_density_of_valence_states_at_300_K_per_cm3": 1.5e+21, "valence_top_at": "zone-boundary point k = (0, 0.5, 0.5)", "distance_to_the_next_valence_band_of_its_spin_eV": 0.0}, "structure": {"cell": {"a": 15.088, "b": 5.497, "c": 7.28}, "sites": [["Ba", "4c", 0.1178, 0.25, 0.0759], ["Co", "4c", 0.3754, 0.25, 0.2066], ["Se", "4c", 0.0149, 0.25, 0.6285], ["Se", "4c", 0.2314, 0.25, 0.5323], ["O", "4c", 0.3429, 0.25, 0.4862], ["O", "4c", 0.4065, 0.25, 0.9281], ["O", "8d", 0.0242, 0.0117, 0.7791], ["O", "8d", 0.2262, 0.0094, 0.6789]], "relaxed_in": "r²SCAN+U (U = 2.3 eV on Co)", "starting_structure": "a calculated one from the Materials Project"}, "ground_state": {"method": "r²SCAN+U", "program": "dft", "energy_above_hull_meV_per_atom": 0, "magnetic_order": "antiferromagnetic"}, "notes_on_the_results": {"on_the_method": {"known_error": "We have no test on magnets or on bands as narrow as its electrons' and holes', whose masses depend strongly on the functional and the U, and whose real carriers often hop as small polarons."}}, "run_times": {"this_property": ["r²SCAN+U single point with band energies, 6 runs (40 atoms, 64 k-points, spin-polarised): from 99 s (bands at 28 k-points) to 8.7 min (bands at 320 k-points) on 16 vCPUs (AMD EPYC), summing to 29 min.", "BoltzTraP2, band interpolation and Boltzmann transport (40 atoms, 22 bands, 376 irreducible k-points): 13 s on 4 vCPUs (AMD EPYC).", "Together these used 7.8 vCPU-hours."]}}